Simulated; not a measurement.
{"formula": "Cu3PSe3S", "space_group": "Cm", "property": "Seebeck coefficient against doping and temperature", "of": {"carriers": "holes"}, "method": {"name": "Boltzmann equation at a constant relaxation time, on r²SCAN's bands with spin–orbit coupling", "program": "The DFT code and BoltzTraP2 26.3.1", "known_error": "In our tests on 18 doped crystals with gaps under 1 eV in r²SCAN, it missed 76 measured coefficients by 24 μV/K in the median, and nine in ten by under 100."}, "notes": ["BoltzTraP2 interpolated the bands from 608 k-points that symmetry leaves distinct, and misses further points near the edges by about 3 meV.", "The undoped values hang on the gap, and the coefficient above all on the assumption that electrons and holes have the same relaxation time. At 300 K they hold only for a perfect crystal, since a real one's defects can outnumber so few carriers.", "Each mass is that of one parabolic band with as many holes and the same conductivity or Seebeck coefficient. Those are of the holes alone, and count the undoped crystal's own among them.", "The values without an axis are for grains of all orientations side by side. In so low a symmetry the axes are the conductivity's principal ones, which are found anew at each doping and temperature.", "While one sign of carrier conducts, the coefficient depends on how the relaxation time changes with energy, and not on its length. The second set of values has scattering in proportion to the density of states, which in doped crystals missed measurements by more, nearly always falling short, and sometimes had the wrong sign.", "Doping only moves the Fermi level in the static crystal's bands, which is crude at 10²¹ per cm³. Phonon drag and polarons are left out, and whether the crystal can be so doped or so heated isn't calculated.", "The remaining notes are on the crystal's structure and ground state.", "r²SCAN puts Cu's and Ag's filled d levels too high, so such a compound's gap is typically 0.6 to 1.1 eV too narrow, and can close."], "caution": "Some of these results are doubtful; see the notes after them.", "values": {"net_doping_per_cm3": [1e+18, 1e+19, 1e+20, 1e+21], "seebeck_coefficient_microvolt_per_K": {"300 K": [516, 326, 171, 78], "600 K": [202, 457, 288, 142], "900 K": [-3, 166, 344, 184]}, "seebeck_coefficient_with_scattering_by_density_of_states_microvolt_per_K": {"300 K": [388, 202, 76, 15], "600 K": [-185, 283, 163, 46], "900 K": [-204, -142, 184, 85]}, "seebeck_coefficient_by_axis_microvolt_per_K": {"best conducting": {"300 K": [498, 307, 150, 60], "600 K": [350, 433, 256, 117], "900 K": [93, 247, 320, 161]}, "second": {"300 K": [579, 386, 209, 88], "600 K": [11, 479, 320, 156], "900 K": [-120, 48, 357, 197]}, "third": {"300 K": [543, 354, 208, 101], "600 K": [156, 504, 337, 167], "900 K": [30, 188, 379, 205]}}, "conductivity_over_relaxation_time_1e18_per_ohm_m_s": {"300 K": [0.048, 0.46, 4.2, 35], "600 K": [0.095, 0.39, 3.7, 32], "900 K": [0.75, 0.78, 3.2, 27]}, "conductivity_over_relaxation_time_by_axis_1e18_per_ohm_m_s": {"best conducting": {"300 K": [0.1, 0.99, 8.2, 49], "600 K": [0.13, 0.67, 6.1, 42], "900 K": [0.86, 0.99, 4.6, 35]}, "second": {"300 K": [0.021, 0.22, 2.5, 29], "600 K": [0.089, 0.27, 2.7, 27], "900 K": [0.85, 0.79, 2.6, 24]}, "third": {"300 K": [0.019, 0.19, 1.9, 27], "600 K": [0.061, 0.23, 2.3, 25], "900 K": [0.55, 0.57, 2.3, 23]}}, "undoped_seebeck_coefficient_microvolt_per_K": {"300 K": -88, "600 K": -44, "900 K": -22}, "undoped_seebeck_coefficient_with_scattering_by_density_of_states_microvolt_per_K": {"300 K": -473, "600 K": -295, "900 K": -207}, "undoped_seebeck_coefficient_by_axis_microvolt_per_K": {"best conducting": {"300 K": 345, "600 K": 149, "900 K": -136}, "second": {"300 K": -518, "600 K": -218, "900 K": 71}, "third": {"300 K": -335, "600 K": -99, "900 K": 13}}, "undoped_conductivity_over_relaxation_time_1e18_per_ohm_m_s": {"300 K": 0.00046, "600 K": 0.092, "900 K": 0.76}, "undoped_conductivity_over_relaxation_time_by_axis_1e18_per_ohm_m_s": {"best conducting": {"300 K": 0.00062, "600 K": 0.11, "900 K": 0.87}, "second": {"300 K": 0.00047, "600 K": 0.1, "900 K": 0.86}, "third": {"300 K": 0.00027, "600 K": 0.063, "900 K": 0.55}}, "undoped_carriers_of_each_sign_per_cm3": {"300 K": 4000000000000000.0, "600 K": 9.7e+17, "900 K": 9.8e+18}, "fermi_level_below_the_valence_band_top_eV": {"300 K": [-0.08, -0.02, 0.06, 0.2], "600 K": [-0.22, -0.12, 0.01, 0.17], "900 K": [-0.26, -0.23, -0.08, 0.13]}, "conductivity_mass_in_electron_masses": {"300 K": [0.59, 0.61, 0.67, 0.8], "600 K": [0.74, 0.74, 0.77, 0.89], "900 K": [0.9, 0.9, 0.91, 1.0]}, "seebeck_mass_in_electron_masses": {"300 K": [1.2, 1.3, 1.6, 2.7], "600 K": [2.0, 2.0, 2.1, 2.8], "900 K": [2.5, 2.5, 2.5, 2.8]}, "highest_power_factor_over_relaxation_time_1e10_W_per_m_K2_s": {"300 K": 21, "600 K": 63, "900 K": 92}, "doping_at_that_power_factor_per_cm3": {"300 K": 1e+21, "600 K": 1e+21, "900 K": 1e+21}, "seebeck_coefficient_at_that_power_factor_microvolt_per_K": {"300 K": 78, "600 K": 142, "900 K": 184}, "with_a_coefficient_of_at_least_100_microvolt_per_K": {"highest_power_factor_over_relaxation_time_1e10_W_per_m_K2_s": {"300 K": 18}, "doping_at_that_power_factor_per_cm3": {"300 K": 5e+20}, "seebeck_coefficient_at_that_power_factor_microvolt_per_K": {"300 K": 101}}, "gap_of_these_bands_eV": 0.41}, "structure": {"cell": {"a": 7.631, "b": 7.695, "c": 6.525, "beta": 125.21}, "sites": [["Cu", "2a", 0, 0, 0], ["Cu", "4b", 0.0215, 0.2646, 0.5257], ["P", "2a", 0.5215, 0, 0.0083], ["Se", "2a", 0.1551, 0, 0.7593], ["Se", "4b", 0.1388, 0.2603, 0.2568], ["S", "2a", 0.6315, 0, 0.7748]], "relaxed_in": "r²SCAN", "starting_structure": "a calculated one from the Open Quantum Materials Database"}, "ground_state": {"method": "r²SCAN", "program": "dft", "energy_above_hull_meV_per_atom": 11, "magnetic_order": "none"}, "notes_on_the_results": {"notes": ["The undoped crystal's own electrons and holes change the coefficient by 10 μV/K or more up to 10¹⁹ per cm³ at 600 K and up to 10²⁰ at 900 K, and the second set's often at heavier doping and lower temperature too. Those values, of which some even have their sign reversed, hang on the gap, and on giving electrons and holes the same relaxation time. r²SCAN usually makes a gap too narrow. HSE06 gives these bands a gap of 1.10 eV.", "The bands have a gap of 0.41 eV, against a gap of 0.43 eV without spin–orbit coupling.", "Within 0.3 eV of their top, the valence bands have maxima at Γ (one valley), at Γ (one valley, 0.07 eV lower), at Γ (one valley, 0.18 eV lower), at the zone-boundary point k = (0, 1, 0) (one valley, 0.24 eV lower) and further off at other points. Here k is in the reciprocal axes of the conventional cell. Valleys with a barrier of under 15 meV between them count as one.", "The highest power factor is sought among the dopings of 10¹⁷ to 10²¹ per cm³ that give the coefficient the carriers' own sign, and leave the Fermi level within 0.5 eV of the gap. At 300, 600 and 900 K it is still rising at one of those limits. At 300 K its coefficient is under 100 μV/K in size, so the carriers' own conduction of heat would leave a poor thermoelectric.", "The remaining notes are on the crystal's structure and ground state.", "The crystal lies 11 meV per atom above another structure of this formula, one from our own calculations in space group Pmn2_1."]}, "run_times": {"this_property": ["r²SCAN+SOC single point with band energies, 4 runs (8 atoms, 128 k-points): from 21 s (bands at 5 k-points) to 88 s (bands at 303 k-points) on 16 vCPUs (AMD EPYC), summing to 3.6 min.", "BoltzTraP2, band interpolation and Boltzmann transport (8 atoms, 14 bands, 608 irreducible k-points): 32 s on 4 vCPUs (AMD EPYC).", "BoltzTraP2, band interpolation and search for valleys (8 atoms, 14 bands, 608 irreducible k-points): 28 s on 4 vCPUs (AMD EPYC).", "Together these used 62 vCPU-minutes."]}}